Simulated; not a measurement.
{"formula": "MnFe(BO3)2", "space_group": "P-1", "property": "dielectric response", "method": {"name": "r²SCAN+U (U = 1.7 eV on Mn and 2.5 eV on Fe) finite displacements for the vibrations and the Born charges, by forces and Berry phases, and HSE06 perturbation theory for the electronic permittivity, at 0 K, in its magnetic order", "program": "dft", "known_error": "In our tests of this method on magnetic insulators in which HSE06 gave a value, most of them with a U, the electronic permittivity was typically 5% from the measured one (12 crystals, whose mean errors reached 10%), and the static one typically 7% (15, many measured at room temperature, whose mean errors reached 21%)."}, "notes": ["Perturbation theory here doesn't take r²SCAN with spin, so the electronic permittivity is HSE06's, on the same structure.", "The indices and the reflectance, at normal incidence, hold well below the gap and above the vibrations, and the polarisability is by Clausius and Mossotti's relation. A single permittivity is a mean over directions, and the single index and the reflectance follow from the mean electronic permittivity. The principal indices are listed lowest first, and the birefringence is their spread.", "Tensors have x along a and y in the plane of a and b, and a Born tensor is that of the atom at its site's listed position, with a row for each direction of the field. An element's sites are numbered in the structure's order.", "The listed frequencies are harmonic, at Γ and transverse, with each degenerate set given once. Stability away from Γ wasn't calculated.", "The remaining notes are on the crystal's structure and ground state.", "In our tests on oxides, the gap in r²SCAN with a U missed measured ones by 0.5 eV on average, and was about as often too wide as too narrow.", "r²SCAN+U can choose the wrong magnetic order, or give one to a crystal that really has none.", "With a U, an order of the d orbitals can distort a crystal far more than it really does."], "caution": "Some of these results are doubtful; see the notes after them.", "structure": {"cell": {"a": 4.577, "b": 4.613, "c": 5.45, "alpha": 89.64, "beta": 66.17, "gamma": 61.84}, "sites": [["Mn", "1a", 0, 0, 0], ["Fe", "1g", 0, 0.5, 0.5], ["B", "2i", 0.488, 0.7596, 0.2478], ["O", "2i", 0.1981, 0.0521, 0.2423], ["O", "2i", 0.2102, 0.236, 0.7552], ["O", "2i", 0.4762, 0.471, 0.2603]], "relaxed_in": "r²SCAN+U (U = 1.7 eV on Mn and 2.5 eV on Fe)", "starting_structure": "a calculated one from the Open Quantum Materials Database"}, "values": {"static_permittivity": 12.0, "electronic_permittivity": 4.42, "ionic_permittivity": 7.57, "refractive_index": 2.1, "principal_refractive_indices": [1.998, 2.096, 2.211], "birefringence": 0.212, "reflectance_below_the_gap": 0.126, "electronic_polarisability_Å3_per_formula_unit": 11.5, "static_permittivity_tensor": [[11.6, 0.2, 0.2], [0.2, 11.5, 0.2], [0.2, 0.2, 12.9]], "electronic_permittivity_tensor": [[4.76, 0.19, -0.11], [0.19, 4.29, -0.26], [-0.11, -0.26, 4.22]], "born_charges_e": [{"site": "Mn", "mean": 3.48, "tensor": [[3.63, 0.2, -0.05], [0.23, 3.13, -0.18], [0, -0.38, 3.69]]}, {"site": "Fe", "mean": 4.06, "tensor": [[4.01, 0.23, -0.11], [0.13, 3.84, -0.34], [-0.18, 0.06, 4.35]]}, {"site": "B", "mean": 2.44, "tensor": [[3.39, 0.01, -0.06], [0.06, 2.98, -0.06], [-0.28, -0.35, 0.94]]}, {"site": "O1", "mean": -2.01, "tensor": [[-2.09, 0.38, -0.7], [0.38, -2.27, -0.34], [-0.57, -0.22, -1.67]]}, {"site": "O2", "mean": -2.06, "tensor": [[-2.72, -0.07, 0.18], [-0.1, -1.8, 0.75], [0.19, 0.68, -1.65]]}, {"site": "O3", "mean": -2.14, "tensor": [[-2.39, -0.54, 0.67], [-0.53, -2.4, -0.09], [0.76, 0.04, -1.64]]}], "infrared_active_frequencies_cm-1": [204, 220, 241, 261, 283, 303, 364, 429, 448, 645, 668, 695, 938, 1177, 1253], "permittivity_that_each_adds": [1.13, 0.25, 1.37, 0.44, 0.52, 0.74, 0.18, 1.15, 0.49, 0.11, 0.07, 0.32, 0.01, 0.41, 0.37], "other_optical_frequencies_cm-1": [238, 281, 345, 360, 391, 493, 628, 636, 732, 927, 1179, 1278], "highest_polar_longitudinal_frequency_cm-1": 1409}, "ground_state": {"method": "r²SCAN+U", "program": "dft", "energy_above_hull_meV_per_atom": 10, "magnetic_order": "ferrimagnetic"}, "notes_on_the_results": {"notes": ["Of the 7.57 that the ions add to the mean permittivity, 1.37 comes from the vibration at 241 cm⁻¹ (kinetic energy 59% O and 29% Fe), 1.15 from that at 429 cm⁻¹ (57% O, 19% Mn and 16% Fe) and 1.13 from that at 204 cm⁻¹ (58% O, 29% Fe and 11% Mn). The polar vibrations' mean frequency, weighted by what each adds and taken over inverse squares, is 292 cm⁻¹.", "The lowest optical vibration's kinetic energy is 58% O, 29% Fe and 11% Mn, and the highest one's 75% B and 25% O.", "Where the gap without exact exchange is narrow or closed, as it is here, HSE06's electronic permittivity can be far off.", "The structure's symmetry forbids piezoelectricity.", "For comparison, the crystal was relaxed again and calculated wholly in PBEsol, with a U of 3.5 eV on Fe and 3.9 eV on Mn. Its volume there is 0.1% smaller. Its gap on the k-mesh is then 0.53 eV. That gives a mean electronic permittivity of 5.88 and a static one of 14.0, with the lowest vibration at 192 cm⁻¹. That relaxation, and any run in PBEsol with phonons or Berry phases, count in this record's times, but not in its values.", "The remaining notes are on the crystal's structure and ground state.", "The crystal's relaxation began in space group R-3 with 10 atoms in the primitive cell, and didn't keep that symmetry."]}, "run_times": {"this_property": ["r²SCAN+U finite-difference Γ-point phonons with their ground state (10 atoms, 294 k-points, spin-polarised): 4.0 min on 16 vCPUs (Intel Xeon).", "r²SCAN+U single point with Berry-phase polarisation, 31 runs (10 atoms, 448 k-points, spin-polarised): 7 to 20 s each on 16 vCPUs, summing to 7.7 min.", "HSE06 single point (10 atoms, 80 k-points, spin-polarised): 1.7 min on 16 vCPUs (AMD EPYC).", "HSE06 DFPT permittivity and Born charges with their ground state (10 atoms, 80 k-points, further k-points of its own for the field's response, spin-polarised): 2.4 min on 16 vCPUs (AMD EPYC).", "PBEsol+U single point, 4 runs (10 atoms, spin-polarised): from 5 s to 9 s (both of those: 60 k-points, light settings) on 4 vCPUs (AMD EPYC), summing to 29 s.", "PBEsol+U single point, 2 runs (10 atoms, spin-polarised): 9 s (480 k-points) and 11 s (432 k-points) on 16 vCPUs (AMD EPYC).", "PBEsol+U search for the lowest filling of the orbitals, 2 runs (10 atoms, 36 k-points, spin-polarised, light settings): 3 to 6 s each on 4 vCPUs (AMD EPYC).", "PBEsol+U relaxation (10 atoms, 210 k-points, spin-polarised, 6 steps): 13 s on 16 vCPUs (AMD EPYC).", "PBEsol+U single point with band energies, 3 runs (10 atoms, 432 k-points, spin-polarised): from 10 s (bands at 30 k-points) to 15 s (bands at 696 k-points) on 16 vCPUs (AMD EPYC), summing to 36 s.", "PBEsol+U DFPT Γ-point phonons, permittivity and Born charges with their ground state (10 atoms, 294 k-points, further k-points of its own for the field's response, spin-polarised): 73 s on 16 vCPUs (AMD EPYC).", "Together these used 4.9 vCPU-hours."]}}